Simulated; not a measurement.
{"material": "amorphous SiO₂/largely crystalline HfO₂ with an oxide layer of 75% W and 25% Pb", "family": "dipole layers between amorphous silica and largely crystalline hafnia", "design": {"dopant": "Pb", "codopant": "W", "share": 75}, "added_cations_1e14_per_cm2": {"Pb": 1.81, "W": 5.44}, "method": "Learned potentials made this structure. NEP89 quenched the two films, and PET-MAD relaxed them, and then, with every mass set to 25 u, melted the middle of the stack at 5000 K, held it at 3200 K for 4.5 ps, cooled it to 1400 K in 9 ps and then to 100 K, and relaxed it. r²SCAN at 500 eV (PAW, Γ point, dipole correction) then relaxed it for up to 12 steps, towards 0.12 eV/Å. Atoms tagged 0 stayed where the potentials put them, and those tagged 2 moved as one body. The undoped stacks' and crystalline oxides' values were calculated beforehand in the DFT code, with the same PAW files. A threshold shift is the vacuum step of a blank, which is the same stack with a layer of HfO₂, less this stack's.", "check_against_measurements": "This method missed its check: for six elements, differences between mean shifts were 0.32 V off, where 0.25 was allowed and predicting no change gives 0.44. That supports a large change's direction, and not its size. The other quantities are unchecked. No measured shift was compared for Pb. No measured shift was compared for W.", "limits": "There is no silicon channel, gate metal or fixed charge, and the layer was put at the interface by hand. The potentials have no explicit long-range electrostatics. PET-MAD's energies favour large dipoles more than r²SCAN's do, so it probably exaggerates differences between layers. The slab's free faces can set its gap. The melt's height is fixed by an assumed volume for each oxide, which the added thickness mostly repeats.", "note": "This is one small glass. Its step scatters from glass to glass by 0.6 to 1.2 V, depending on the layer, so only the mean of many is a prediction. A state's shares are as the DFT code divides it among the atoms, and another division would give other shares.", "zero_of_the_shifts": "The blank only adds HfO₂ to HfO₂, which should shift nothing, yet its vacuum step lies 0.26 ± 0.05 V from that of the stack with no layer, for an unknown cause. So the zero of these shifts is unsure by about that much, and those from the blank were mostly more negative than the measured ones.", "threshold_shift_of_all_cells_V": {"mean": -0.523, "standard_error": 0.065, "cells": 128, "mean_from_the_stack_with_no_layer": -0.258}, "r2SCAN": {"vacuum_step_hafnia_less_silica_eV": -2.013, "slab_gap_eV": 3.332, "highest_filled_state_shares": {"O": 0.85, "Si": 0.0, "Hf": 0.04, "Pb": 0.1, "W": 0.0}, "lowest_empty_state_shares": {"O": 0.4, "Si": 0.0, "Hf": 0.07, "Pb": 0.0, "W": 0.52}, "threshold_shift_V": 0.674, "largest_force_left_eV_per_angstrom": 0.102, "dopants": {"Pb": {"effective_coordination_number": 5.39, "oxygen_bond_angstrom": 2.571, "share_of_its_oxygens_on_Si": 0.0, "share_of_its_oxygens_on_Hf": 0.85}, "W": {"effective_coordination_number": 4.24, "oxygen_bond_angstrom": 1.811, "share_of_its_oxygens_on_Si": 0.23, "share_of_its_oxygens_on_Hf": 0.5}}, "Si_O_Si_bridges": 43, "oxygens_on_one_Si": 10, "O_O_bonds": 0}, "structure_from_the_learned_potentials": {"cell_angstrom": [10.5, 10.5, 31.0], "elements": "O Si O O O O Si O O O Si O O O Si O O Si O Si O Si O O O Si O Si Si O Si Si O O O O Si O O O O O Si O O O O O Si Si Si Si O O O O O O O O Si O O Si Si Si O O Si O Si O Hf O O O Hf Hf Hf O O O Hf Hf O O O Hf Hf O O Hf O O O O Hf O O Hf Hf Hf O O O O O O Hf O Hf O O O O O Hf O Hf Hf O Hf O Hf O O O O O O Hf O Hf O O O O O Hf Hf O O O O O O O Pb O W W O W O O O O O W W O O O Pb O O W O O O O O", "tags": "1010111101100101101110101000101111011100001000010010101001000001011011002222222111221221121211111221122211222111212121212121212122112212121112111111111111111111111111111111", "positions_angstrom": [[4.346, 2.371, 15.224], [9.276, 6.598, 8.983], [1.349, 10.172, 10.493], [2.996, 5.014, 5.266], [7.686, 2.441, 11.225], [7.613, 7.788, 12.398], [0.539, 6.524, 13.886], [9.172, 0.366, 10.424], [1.563, 6.036, 6.997], [8.756, 6.443, 10.454], [0.111, 0.496, 11.161], [9.256, 2.443, 7.55], [2.486, 1.594, 8.99], [3.203, 0.533, 16.509], [8.118, 1.306, 7.44], [0.721, 1.983, 11.062], [5.006, 8.282, 10.684], [5.619, 5.34, 8.537], [6.513, 0.032, 10.918], [2.792, 0.301, 10.026], [7.69, 5.044, 12.222], [3.418, 9.474, 7.52], [7.351, 2.554, 16.412], [8.483, 7.932, 8.465], [3.879, 0.29, 11.27], [4.455, 5.193, 5.969], [5.246, 6.572, 5.606], [1.819, 4.564, 6.333], [4.745, 1.243, 16.34], [4.248, 5.209, 7.627], [5.174, 9.766, 11.416], [0.649, 3.461, 10.46], [1.54, 5.368, 13.346], [9.782, 4.032, 11.122], [0.328, 7.123, 8.929], [5.458, 9.325, 12.959], [6.272, 7.945, 13.317], [1.947, 4.232, 10.982], [0.644, 3.569, 8.838], [4.739, 2.2, 7.683], [10.146, 8.079, 6.555], [4.772, 8.794, 6.944], [8.46, 6.477, 12.02], [6.522, 4.073, 8.018], [7.016, 1.912, 6.406], [3.622, 9.763, 9.123], [6.17, 6.789, 8.065], [6.669, 7.937, 14.859], [5.922, 2.996, 6.927], [5.887, 7.631, 6.691], [7.668, 1.021, 10.406], [8.675, 8.676, 7.039], [0.704, 2.331, 14.833], [8.685, 10.321, 7.088], [0.557, 10.088, 15.894], [0.257, 4.085, 6.23], [2.465, 3.141, 6.855], [9.82, 6.558, 12.852], [2.119, 8.528, 7.373], [7.323, 1.287, 8.854], [10.026, 3.853, 7.684], [3.101, 0.407, 6.787], [5.366, 3.873, 5.667], [4.774, 6.752, 11.196], [0.922, 7.451, 7.436], [8.464, 3.643, 11.988], [3.203, 6.403, 11.43], [9.201, 5.213, 8.084], [2.59, 5.101, 12.163], [5.346, 5.606, 10.132], [3.167, 1.871, 7.535], [7.318, 8.254, 6.201], [9.65, 2.307, 24.204], [8.295, 9.311, 25.665], [3.045, 5.807, 25.675], [8.295, 5.807, 25.666], [9.663, 5.806, 24.198], [6.994, 4.055, 25.304], [9.663, 9.308, 24.196], [9.386, 5.865, 22.102], [2.138, 0.121, 13.977], [6.772, 5.5, 21.852], [1.748, 7.557, 25.305], [7.0, 7.558, 25.296], [4.102, 5.872, 22.126], [8.237, 0.571, 23.714], [5.845, 2.309, 25.733], [2.264, 9.01, 15.24], [8.455, 4.078, 21.519], [2.987, 4.05, 23.724], [6.947, 0.683, 19.875], [1.74, 0.559, 25.312], [1.515, 2.044, 21.252], [4.315, 9.475, 22.112], [8.912, 2.23, 18.626], [4.016, 8.296, 15.579], [5.706, 8.689, 16.428], [0.593, 2.307, 25.734], [5.516, 4.055, 23.92], [5.643, 9.432, 19.744], [5.112, 4.205, 21.343], [4.411, 5.808, 24.202], [0.267, 4.055, 23.922], [5.855, 5.812, 25.724], [3.682, 5.074, 15.796], [9.92, 0.184, 20.142], [2.999, 7.56, 23.72], [5.515, 0.561, 23.92], [4.398, 2.309, 24.211], [4.336, 2.409, 22.077], [2.978, 0.787, 21.696], [5.639, 6.621, 17.261], [5.856, 9.306, 25.726], [6.994, 9.026, 21.301], [5.526, 7.559, 23.908], [7.043, 4.63, 18.245], [6.994, 0.56, 25.303], [6.805, 8.497, 18.324], [4.41, 9.309, 24.204], [0.408, 8.754, 20.369], [3.036, 2.31, 25.693], [3.291, 7.753, 21.574], [8.238, 4.048, 23.716], [8.301, 0.237, 21.352], [0.604, 5.811, 25.729], [0.793, 5.391, 17.989], [3.044, 9.31, 25.676], [4.444, 9.542, 18.037], [0.267, 0.562, 23.921], [2.986, 0.571, 23.725], [6.991, 2.489, 18.554], [4.562, 7.74, 20.058], [1.742, 4.054, 25.311], [8.287, 2.309, 25.684], [1.578, 7.111, 20.738], [0.277, 7.558, 23.911], [6.176, 4.46, 14.697], [8.25, 7.56, 23.711], [7.803, 7.207, 21.73], [0.066, 2.074, 19.707], [9.466, 8.961, 21.901], [0.603, 9.305, 25.727], [9.036, 2.138, 21.935], [3.961, 0.503, 19.92], [1.371, 7.896, 13.917], [1.781, 9.537, 18.776], [6.832, 3.352, 20.483], [3.533, 6.039, 18.194], [5.375, 6.69, 12.721], [0.145, 6.78, 17.211], [7.832, 2.117, 14.728], [5.809, 0.136, 15.92], [2.936, 0.275, 18.372], [10.202, 7.869, 18.647], [10.312, 0.196, 12.714], [1.886, 9.57, 21.438], [10.114, 3.947, 20.357], [1.618, 7.712, 16.784], [4.502, 4.092, 14.627], [7.25, 6.406, 18.128], [5.094, 1.886, 17.783], [6.487, 1.668, 13.789], [4.061, 4.444, 19.778], [1.645, 4.562, 21.419], [3.808, 4.268, 12.907], [1.768, 1.691, 18.569], [0.46, 0.684, 14.441], [8.803, 3.182, 13.536], [7.966, 6.657, 19.786], [8.608, 6.6, 17.007], [8.901, 0.697, 14.847], [10.488, 6.216, 15.382]]}, "structure_after_r2SCAN": {"cell_angstrom": [10.5, 10.5, 31.0], "elements": "O Si O O O O Si O O O Si O O O Si O O Si O Si O Si O O O Si O Si Si O Si Si O O O O Si O O O O O Si O O O O O Si Si Si Si O O O O O O O O Si O O Si Si Si O O Si O Si O Hf O O O Hf Hf Hf O O O Hf Hf O O O Hf Hf O O Hf O O O O Hf O O Hf Hf Hf O O O O O O Hf O Hf O O O O O Hf O Hf Hf O Hf O Hf O O O O O O Hf O Hf O O O O O Hf Hf O O O O O O O Pb O W W O W O O O O O W W O O O Pb O O W O O O O O", "tags": "1010111101100101101110101000101111011100001000010010101001000001011011002222222111221221121211111221122211222111212121212121212122112212121112111111111111111111111111111111", "positions_angstrom": [[4.351, 1.986, 15.243], [9.276, 6.598, 8.983], [1.312, 10.079, 10.39], [2.996, 5.014, 5.266], [7.732, 2.283, 11.255], [7.613, 7.658, 12.379], [0.513, 6.184, 13.89], [9.073, 0.134, 10.426], [1.563, 6.036, 6.997], [8.79, 6.39, 10.457], [0.041, 0.321, 11.092], [9.256, 2.443, 7.55], [2.486, 1.594, 8.99], [3.186, 0.12, 16.523], [8.118, 1.306, 7.44], [0.546, 1.835, 10.952], [4.838, 8.185, 10.725], [5.619, 5.34, 8.537], [6.4, -0.054, 10.846], [2.756, 0.272, 10.015], [7.65, 4.906, 12.159], [3.418, 9.474, 7.52], [7.332, 2.213, 16.436], [8.483, 7.932, 8.465], [3.791, 0.208, 11.313], [4.455, 5.193, 5.969], [5.246, 6.572, 5.606], [1.819, 4.564, 6.333], [4.722, 0.839, 16.348], [4.248, 5.209, 7.627], [5.09, 9.672, 11.425], [0.623, 3.342, 10.443], [1.496, 5.034, 13.314], [9.802, 3.96, 11.163], [0.328, 7.123, 8.929], [5.486, 9.218, 12.947], [6.274, 7.82, 13.292], [2.006, 3.934, 10.993], [0.644, 3.569, 8.838], [4.739, 2.2, 7.683], [10.146, 8.079, 6.555], [4.772, 8.794, 6.944], [8.444, 6.333, 12.01], [6.522, 4.073, 8.018], [7.016, 1.912, 6.406], [3.622, 9.763, 9.123], [6.17, 6.789, 8.065], [6.68, 7.719, 14.832], [5.922, 2.996, 6.927], [5.887, 7.631, 6.691], [7.617, 0.893, 10.392], [8.675, 8.676, 7.039], [0.863, 2.014, 14.816], [8.685, 10.321, 7.088], [0.547, 9.77, 15.852], [0.257, 4.085, 6.23], [2.465, 3.141, 6.855], [9.765, 6.33, 12.908], [2.119, 8.528, 7.373], [7.323, 1.287, 8.854], [10.026, 3.853, 7.684], [3.101, 0.407, 6.787], [5.366, 3.873, 5.667], [4.707, 6.639, 11.22], [0.922, 7.451, 7.436], [8.473, 3.52, 11.997], [3.175, 6.164, 11.491], [9.201, 5.213, 8.084], [2.606, 4.822, 12.178], [5.332, 5.56, 10.128], [3.167, 1.871, 7.535], [7.318, 8.254, 6.201], [9.569, 1.801, 24.246], [8.214, 8.804, 25.706], [2.963, 5.3, 25.716], [8.214, 5.3, 25.708], [9.582, 5.299, 24.239], [6.912, 3.548, 25.345], [9.582, 8.802, 24.238], [9.32, 5.358, 22.143], [2.178, -0.253, 13.962], [6.706, 5.013, 21.87], [1.667, 7.05, 25.346], [6.919, 7.051, 25.338], [4.039, 5.38, 22.16], [8.155, 0.064, 23.756], [5.764, 1.803, 25.774], [2.257, 8.659, 15.255], [8.386, 3.578, 21.551], [2.906, 3.543, 23.765], [6.895, 0.195, 19.902], [1.659, 0.052, 25.353], [1.44, 1.522, 21.297], [4.255, 8.968, 22.158], [8.867, 1.739, 18.664], [4.01, 7.916, 15.573], [5.686, 8.288, 16.441], [0.511, 1.801, 25.776], [5.434, 3.548, 23.961], [5.603, 8.968, 19.776], [5.046, 3.71, 21.368], [4.329, 5.301, 24.244], [0.186, 3.548, 23.963], [5.774, 5.306, 25.766], [3.72, 4.698, 15.768], [9.871, -0.308, 20.169], [2.918, 7.053, 23.762], [5.433, 0.055, 23.962], [4.317, 1.802, 24.253], [4.27, 1.91, 22.116], [2.919, 0.298, 21.737], [5.65, 6.19, 17.245], [5.775, 8.799, 25.768], [6.931, 8.537, 21.341], [5.444, 7.052, 23.95], [7.017, 4.193, 18.304], [6.912, 0.054, 25.345], [6.774, 8.042, 18.363], [4.329, 8.802, 24.246], [0.359, 8.273, 20.391], [2.955, 1.804, 25.734], [3.239, 7.26, 21.605], [8.156, 3.542, 23.757], [8.244, -0.264, 21.368], [0.522, 5.304, 25.77], [0.851, 4.982, 17.99], [2.963, 8.804, 25.718], [4.431, 9.123, 18.057], [0.185, 0.055, 23.962], [2.904, 0.064, 23.767], [6.964, 2.047, 18.566], [4.487, 7.264, 20.063], [1.661, 3.548, 25.352], [8.206, 1.803, 25.725], [1.524, 6.611, 20.769], [0.196, 7.051, 23.953], [6.208, 4.067, 14.681], [8.169, 7.053, 23.752], [7.744, 6.716, 21.767], [0.028, 1.58, 19.739], [9.41, 8.446, 21.919], [0.521, 8.798, 25.769], [8.954, 1.636, 21.966], [3.918, 0.033, 19.971], [1.368, 7.537, 13.958], [1.769, 9.121, 18.796], [6.766, 2.861, 20.508], [3.526, 5.64, 18.227], [5.354, 6.581, 12.718], [0.164, 6.357, 17.21], [7.845, 1.926, 14.719], [5.796, -0.26, 15.947], [2.926, -0.141, 18.391], [10.196, 7.435, 18.643], [10.369, -0.002, 12.661], [1.841, 9.072, 21.45], [10.051, 3.449, 20.392], [1.613, 7.327, 16.789], [4.528, 3.702, 14.617], [7.241, 5.968, 18.149], [5.043, 1.45, 17.815], [6.543, 1.369, 13.776], [4.023, 4.0, 19.799], [1.557, 4.134, 21.417], [3.827, 3.982, 12.918], [1.76, 1.27, 18.614], [0.522, 0.389, 14.406], [8.782, 3.067, 13.557], [7.947, 6.23, 19.815], [8.616, 6.126, 17.044], [8.978, 0.556, 14.811], [10.489, 5.815, 15.386]]}, "run_times": ["melt and quench of 2 cells with the learned potential PET-MAD, 64 runs (172 atoms): 2,232 to 5,396 s each on 4 vCPUs (AMD EPYC, Intel Xeon).", "r²SCAN relaxation, 128 runs (172 atoms): 120 to 1,000 s each on 16 vCPUs (AMD EPYC, Intel Xeon).", "HSE06 single point, 4 runs (172 atoms): 479 to 562 s each on 16 vCPUs (AMD EPYC)."]}